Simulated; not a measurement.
{"formula": "Pu2AsO2", "space_group": "P-3m1", "property": "magnetic ground state among collinear orders", "method": {"name": "r²SCAN", "program": "dft", "known_error": "On compounds of Ce, Yb and the actinides in our tests, it told rightly whether a magnet has a net moment or is an antiferromagnet in 29 of 41, and gave moments to 30 of 43 that have no magnetic order."}, "notes": ["The moments are spins alone, and a site's is that within a sphere whose radius is about 0.4 of its atom's shortest bond.", "The values with spin–orbit coupling rest on a further run, with no atom moved and the spins started along c. All the others leave it out. A small change in an actinide's spin doesn't show that the coupling matters little.", "A partly filled 5f shell has several states in r²SCAN, and a calculation can end in one that is up to 0.1 eV per atom above the lowest, with another gap and another ranking of the magnetic orders. In our tests, r²SCAN's volumes for metals with moments on plutonium ran from 6% too small to 10% too large.", "The moments on plutonium are the spins alone, without the orbital moment, which opposes the spin and is usually as large or larger. The real moments on plutonium, and their order, may be quite different, and in many such metals they vanish. With five 5f electrons plutonium's real moment is about 1 μB at most, and with six it is zero, so a larger spin here doesn't mean a larger real moment.", "DFT can miss strong correlation in the 5f bands of plutonium, so the real states at the Fermi level may be quite different.", "Without a U, r²SCAN can turn an insulating oxide or halide with moments into a metal.", "r²SCAN can give a metal moments that are too large, or that the real one lacks, and can choose the wrong order."], "caution": "Some of these results are doubtful; see the notes after them.", "values": {"magnetic_order": "antiferromagnetic", "kind_of_order_is_decided_in_this_method": true, "net_moment_μB_per_formula_unit": 0.0, "site_moments_μB": {"Pu": [4.1, -4.1, 4.05, -4.05], "As": [0.14, -0.14], "O": [0.04, -0.04]}, "with_spin_orbit": {"sizes_of_spin_moments_μB": {"Pu": 3.9}}, "without_it_on_the_same_k_points": {"sizes_of_spin_moments_μB": {"Pu": 4.08}}, "list_of_orders": [{"order": "parallel spins", "energy_meV_per_magnetic_atom": 0}, {"order": "the ground state's order (spins opposed in 1/6 of the Pu–Pu pairs at 3.77 Å and 1/3 at 4.45 Å)", "energy_meV_per_magnetic_atom": 10.5}, {"order": "spins opposed in all of the Pu–Pu pairs at 3.77 Å and none at 4.45 Å", "energy_meV_per_magnetic_atom": 17.8}, {"order": "spins opposed in 1/3 of the Pu–Pu pairs at 3.77 Å and 1/3 at 4.45 Å", "energy_meV_per_magnetic_atom": 43}]}, "structure": {"cell": {"a": 3.902, "c": 6.874}, "sites": [["Pu", "2d", "1/3", "2/3", 0.2803], ["As", "1a", 0, 0, 0], ["O", "2d", "1/3", "2/3", 0.6206]], "relaxed_in": "r²SCAN", "starting_structure": "a guess, made by putting other elements into another crystal's structure, and relaxing or resizing it with learned potentials"}, "ground_state": {"method": "r²SCAN", "program": "dft", "energy_above_hull_meV_per_atom": 5}, "notes_on_the_results": {"notes": ["By their coarse meshes of k-points, the list's energies can be several meV off.", "Spins are opposed in 1/6 of the Pu–Pu pairs at 3.77 Å and in 1/3 at 3.90 Å. The spins form (011) layers 3.0 Å apart, two up and two down.", "This is the lowest state found from 13 collinear starts. The list's distances and energies, per Pu, are from rougher runs with fewer k-points, on the structure relaxed from parallel spins. With the two compared states relaxed and with the full k-points, this state lies 6.4 meV per Pu below parallel spins. The list leaves out further states, from +56 up.", "In its magnetic order, a distortion strains the crystal by up to 0.7% and shifts atoms by up to 0.03 Å, which is averaged out in the structure that is given. Before that averaging, half of Pu has 4 O (1 at 2.33, 2 at 2.34 and 1 at 2.36 Å) and half has 4 O (2 at 2.34, 1 at 2.35 and 1 at 2.39 Å).", "Spin–orbit coupling takes the ground state's density of states at the Fermi level from 0.84 to 1.17 per eV per atom. So large a change may come from a sharp peak, and is then unreliable."]}}